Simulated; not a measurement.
{"material": "amorphous Al₀.₆Hf₀.₄O₁.₂₄N₀.₃₁ on GaN", "family": "amorphous insulators on GaN and silicon carbide", "design": {"channel": "GaN", "host": "Al", "guest": "Hf", "share": 0.4, "nitrogen": 0.2}, "what": "one periodic stack of amorphous Al₀.₆Hf₀.₄O₁.₂₄N₀.₃₁ and GaN(0001), with two interfaces", "formula": "Al28Ga120Hf19H18N136O65", "method": "Quenched from the melt with the learned potential PET-MAD, and partly relaxed in r²SCAN with the channel's inner planes held. The barriers use this stack's line-up, HSE06 edges for the channel, and dielectric-dependent PBE0 edges for the vibrating glass. The channel is two mirrored halves, whose backs are capped with hydrogen and face each other across a gap.", "check_against_measurements": {"summary": "Barriers for holes were compared with 18 photoemission values from three groups, mostly of simple oxides on GaN. A change of insulator within one group's values was 0.63 eV off, against 1.03 eV for predicting no change, but among the metal oxides alone it was hardly better than predicting no change. Barriers for electrons failed the same check (1.6 eV off, no better than no change), and oxynitrides, the interface's own dipole and the other properties are unchecked.", "properties": {"barrier for holes": {"bar": "missed, with an error in a change of 0.63 eV, where 0.5 was allowed and predicting no change gives 1.03", "least_change_taken_as_resolved": "0.65 eV"}}, "failed": {"barrier for electrons": "an error in a change of 1.63 eV, against a bar of 0.50 and 1.60 for predicting no change"}}, "known_limit": "Against 12 measured cases on GaN and SiC, ten of this method's conduction edges were within about 0.8 eV, as often high as low. MgO's was about 3 eV too low, and that of an oxide of Al and Ti 1.5 eV too high. So a change in the barrier for electrons between insulators was no better than predicting none.", "caveats": ["By our own rule, a cell is partly crystallised if its cations' strongest Bragg peak is over half a perfect crystal's. Glassy ones have 0.15 to 0.4 of it, and some lie between.", "The hybrid's gaps of these glasses can miss those of real films by about 2 eV either way. Silica's is 9.9 eV against a measured 8.9 (Afanas'ev and Stesmans, 2000), and MgO's barriers on GaN are 2.3 eV for holes and 0.1 for electrons, against a measured 1.2 and 2.8 (Supardan and colleagues, 2019)."], "against_photoemission": "This very pair wasn't compared. In the check's Al₂O₃ on GaN, the insulator's conduction edge over the channel's valence edge is 0.13 eV above the median of 3 series of measurements (whose values span 0.8 eV), and the barrier for holes is within 0.1 eV of the median of 2 series of measurements (whose values span 0.8 eV). In the check's Al₀.₆₄Ti₀.₃₆O₁.₆₈ on GaN, the insulator's conduction edge over the channel's valence edge is 1.55 eV above one group's measured value, and the barrier for holes is 0.66 eV above one group's measured value. Nitrogen moves the valence edge, and this design may miss by another amount.", "quench_ps": 13.8, "partly_crystallised": false, "strongest_bragg_peak_of_the_cations": 0.25, "barriers_ev": {"electrons": 1.973, "holes": 0.38}, "r2scan_gap_at_one_k_point_ev": 1.657, "largest_force_left_ev_angstrom": 0.086, "structure_from_learned_potential": {"lattice_angstrom": [[9.567, 5.524, 0.0], [-9.567, 5.524, 0.0], [0.0, 0.0, 46.028]], "sites_fractional": [["Ga", 0.9993, 0.4982, 0.6066], ["Ga", 0.1681, 0.8376, 0.6107], ["Ga", 0.0035, 0.0004, 0.6065], ["Ga", 0.1642, 0.3344, 0.6072], ["Ga", 0.3355, 0.6701, 0.6118], ["Ga", 0.3379, 0.1694, 0.6069], ["Ga", 0.4949, 0.5013, 0.6095], ["Ga", 0.6707, 0.8324, 0.61], ["Ga", 0.5013, 0.9999, 0.6125], ["Ga", 0.6658, 0.3307, 0.6091], ["Ga", 0.8348, 0.667, 0.6056], ["Ga", 0.8327, 0.1634, 0.6104], ["N", 0.1688, 0.6695, 0.597], ["N", 0.3388, 0.0012, 0.5956], ["N", 0.1697, 0.1697, 0.5946], ["N", 0.3309, 0.5034, 0.5952], ["N", 0.5036, 0.8345, 0.5976], ["N", 0.5035, 0.3382, 0.5953], ["N", 0.6646, 0.6662, 0.595], ["N", 0.8336, 0.9984, 0.5955], ["N", 0.6664, 0.1646, 0.5965], ["N", 0.8308, 0.4968, 0.5944], ["N", 0.0018, 0.8334, 0.5942], ["N", 0.9953, 0.3287, 0.5942], ["Ga", 0.168, 0.6678, 0.5537], ["Ga", 0.3346, 0.9996, 0.5534], ["Ga", 0.1673, 0.1675, 0.5523], ["Ga", 0.3334, 0.5012, 0.5531], ["Ga", 0.5004, 0.8337, 0.5541], ["Ga", 0.5011, 0.3346, 0.5529], ["Ga", 0.6657, 0.6668, 0.5528], ["Ga", 0.8327, 0.9998, 0.553], ["Ga", 0.6663, 0.1658, 0.5537], ["Ga", 0.8325, 0.4987, 0.5523], ["Ga", 0.0011, 0.8335, 0.5523], ["Ga", 0.9988, 0.332, 0.5524], ["N", 0.0, 0.5, 0.5392], ["N", 0.1667, 0.8333, 0.5392], ["N", 0.0, 0.0, 0.5392], ["N", 0.1667, 0.3333, 0.5392], ["N", 0.3333, 0.6667, 0.5392], ["N", 0.3333, 0.1667, 0.5392], ["N", 0.5, 0.5, 0.5392], ["N", 0.6667, 0.8333, 0.5392], ["N", 0.5, 0.0, 0.5392], ["N", 0.6667, 0.3333, 0.5392], ["N", 0.8333, 0.6667, 0.5392], ["N", 0.8333, 0.1667, 0.5392], ["Ga", 0.0, 0.5, 0.4967], ["Ga", 0.1667, 0.8333, 0.4967], ["Ga", 0.0, 0.0, 0.4967], ["Ga", 0.1667, 0.3333, 0.4967], ["Ga", 0.3333, 0.6667, 0.4967], ["Ga", 0.3333, 0.1667, 0.4967], ["Ga", 0.5, 0.5, 0.4967], ["Ga", 0.6667, 0.8333, 0.4967], ["Ga", 0.5, 0.0, 0.4967], ["Ga", 0.6667, 0.3333, 0.4967], ["Ga", 0.8333, 0.6667, 0.4967], ["Ga", 0.8333, 0.1667, 0.4967], ["N", 0.1667, 0.6667, 0.4828], ["N", 0.3333, 1.0, 0.4828], ["N", 0.1667, 0.1667, 0.4828], ["N", 0.3333, 0.5, 0.4828], ["N", 0.5, 0.8333, 0.4828], ["N", 0.5, 0.3333, 0.4828], ["N", 0.6667, 0.6667, 0.4828], ["N", 0.8333, 1.0, 0.4828], ["N", 0.6667, 0.1667, 0.4828], ["N", 0.8333, 0.5, 0.4828], ["N", 0.0, 0.8333, 0.4828], ["N", 1.0, 0.3333, 0.4828], ["Ga", 0.1667, 0.6667, 0.4403], ["Ga", 0.3333, 1.0, 0.4403], ["Ga", 0.1667, 0.1667, 0.4403], ["Ga", 0.3333, 0.5, 0.4403], ["Ga", 0.5, 0.8333, 0.4403], ["Ga", 0.5, 0.3333, 0.4403], ["Ga", 0.6667, 0.6667, 0.4403], ["Ga", 0.8333, 1.0, 0.4403], ["Ga", 0.6667, 0.1667, 0.4403], ["Ga", 0.8333, 0.5, 0.4403], ["Ga", 0.0, 0.8333, 0.4403], ["Ga", 1.0, 0.3333, 0.4403], ["N", 0.0, 0.5, 0.4264], ["N", 0.1667, 0.8333, 0.4264], ["N", 0.0, 0.0, 0.4264], ["N", 0.1667, 0.3333, 0.4264], ["N", 0.3333, 0.6667, 0.4264], ["N", 0.3333, 0.1667, 0.4264], ["N", 0.5, 0.5, 0.4264], ["N", 0.6667, 0.8333, 0.4264], ["N", 0.5, 0.0, 0.4264], ["N", 0.6667, 0.3333, 0.4264], ["N", 0.8333, 0.6667, 0.4264], ["N", 0.8333, 0.1667, 0.4264], ["Ga", 0.0, 0.5, 0.3839], ["Ga", 0.1667, 0.8333, 0.3839], ["Ga", 0.0, 0.0, 0.3839], ["Ga", 0.1667, 0.3333, 0.3839], ["Ga", 0.3333, 0.6667, 0.3839], ["Ga", 0.3333, 0.1667, 0.3839], ["Ga", 0.5, 0.5, 0.3839], ["Ga", 0.6667, 0.8333, 0.3839], ["Ga", 0.5, 0.0, 0.3839], ["Ga", 0.6667, 0.3333, 0.3839], ["Ga", 0.8333, 0.6667, 0.3839], ["Ga", 0.8333, 0.1667, 0.3839], ["N", 0.1667, 0.6667, 0.37], ["N", 0.3333, 1.0, 0.37], ["N", 0.1667, 0.1667, 0.37], ["N", 0.3333, 0.5, 0.37], ["N", 0.5, 0.8333, 0.37], ["N", 0.5, 0.3333, 0.37], ["N", 0.6667, 0.6667, 0.37], ["N", 0.8333, 1.0, 0.37], ["N", 0.6667, 0.1667, 0.37], ["N", 0.8333, 0.5, 0.37], ["N", 0.0, 0.8333, 0.37], ["N", 1.0, 0.3333, 0.37], ["H", 0.3333, 1.0, 0.3478], ["H", 0.1667, 0.1667, 0.3478], ["H", 0.3333, 0.5, 0.3478], ["H", 0.5, 0.8333, 0.3478], ["H", 0.6667, 0.6667, 0.3478], ["H", 0.6667, 0.1667, 0.3478], ["H", 0.8333, 0.5, 0.3478], ["H", 0.0, 0.8333, 0.3478], ["H", 1.0, 0.3333, 0.3478], ["Ga", 0.9994, 0.4987, 0.0028], ["Ga", 0.1673, 0.835, 0.0029], ["Ga", 0.0011, 0.0029, 0.0016], ["Ga", 0.1711, 0.3375, 0.9972], ["Ga", 0.33, 0.6665, 0.9967], ["Ga", 0.3314, 0.169, 0.0035], ["Ga", 0.5002, 0.5008, 0.999], ["Ga", 0.6662, 0.8303, 0.9999], ["Ga", 0.4955, 0.0015, 0.9976], ["Ga", 0.6639, 0.3341, 0.9962], ["Ga", 0.832, 0.6646, 0.9999], ["Ga", 0.8335, 0.1656, 0.0016], ["N", 0.1669, 0.667, 0.0144], ["N", 0.333, 0.001, 0.0152], ["N", 0.1633, 0.1707, 0.0147], ["N", 0.334, 0.5022, 0.0128], ["N", 0.4989, 0.8347, 0.0115], ["N", 0.5029, 0.3374, 0.014], ["N", 0.6659, 0.6651, 0.0139], ["N", 0.8314, 0.9974, 0.0143], ["N", 0.665, 0.1675, 0.0122], ["N", 0.8298, 0.4973, 0.0138], ["N", 0.9978, 0.8337, 0.0144], ["N", 0.003, 0.332, 0.0142], ["Ga", 0.1676, 0.6665, 0.0567], ["Ga", 0.3341, 0.0002, 0.0571], ["Ga", 0.166, 0.168, 0.0568], ["Ga", 0.3333, 0.5001, 0.0555], ["Ga", 0.4994, 0.8335, 0.0551], ["Ga", 0.502, 0.3352, 0.0562], ["Ga", 0.6663, 0.6661, 0.0563], ["Ga", 0.8328, 0.9993, 0.0567], ["Ga", 0.6658, 0.1672, 0.0554], ["Ga", 0.8319, 0.499, 0.0562], ["Ga", 0.9993, 0.833, 0.0568], ["Ga", 0.0014, 0.3328, 0.0565], ["N", 0.0, 0.5, 0.0703], ["N", 0.1667, 0.8333, 0.0703], ["N", 0.0, 0.0, 0.0703], ["N", 0.1667, 0.3333, 0.0703], ["N", 0.3333, 0.6667, 0.0703], ["N", 0.3333, 0.1667, 0.0703], ["N", 0.5, 0.5, 0.0703], ["N", 0.6667, 0.8333, 0.0703], ["N", 0.5, 0.0, 0.0703], ["N", 0.6667, 0.3333, 0.0703], ["N", 0.8333, 0.6667, 0.0703], ["N", 0.8333, 0.1667, 0.0703], ["Ga", 0.0, 0.5, 0.1129], ["Ga", 0.1667, 0.8333, 0.1129], ["Ga", 0.0, 0.0, 0.1129], ["Ga", 0.1667, 0.3333, 0.1129], ["Ga", 0.3333, 0.6667, 0.1129], ["Ga", 0.3333, 0.1667, 0.1129], ["Ga", 0.5, 0.5, 0.1129], ["Ga", 0.6667, 0.8333, 0.1129], ["Ga", 0.5, 0.0, 0.1129], ["Ga", 0.6667, 0.3333, 0.1129], ["Ga", 0.8333, 0.6667, 0.1129], ["Ga", 0.8333, 0.1667, 0.1129], ["N", 0.1667, 0.6667, 0.1268], ["N", 0.3333, 1.0, 0.1268], ["N", 0.1667, 0.1667, 0.1268], ["N", 0.3333, 0.5, 0.1268], ["N", 0.5, 0.8333, 0.1268], ["N", 0.5, 0.3333, 0.1268], ["N", 0.6667, 0.6667, 0.1268], ["N", 0.8333, 1.0, 0.1268], ["N", 0.6667, 0.1667, 0.1268], ["N", 0.8333, 0.5, 0.1268], ["N", 0.0, 0.8333, 0.1268], ["N", 1.0, 0.3333, 0.1268], ["Ga", 0.1667, 0.6667, 0.1693], ["Ga", 0.3333, 1.0, 0.1693], ["Ga", 0.1667, 0.1667, 0.1693], ["Ga", 0.3333, 0.5, 0.1693], ["Ga", 0.5, 0.8333, 0.1693], ["Ga", 0.5, 0.3333, 0.1693], ["Ga", 0.6667, 0.6667, 0.1693], ["Ga", 0.8333, 1.0, 0.1693], ["Ga", 0.6667, 0.1667, 0.1693], ["Ga", 0.8333, 0.5, 0.1693], ["Ga", 0.0, 0.8333, 0.1693], ["Ga", 1.0, 0.3333, 0.1693], ["N", 0.0, 0.5, 0.1832], ["N", 0.1667, 0.8333, 0.1832], ["N", 0.0, 0.0, 0.1832], ["N", 0.1667, 0.3333, 0.1832], ["N", 0.3333, 0.6667, 0.1832], ["N", 0.3333, 0.1667, 0.1832], ["N", 0.5, 0.5, 0.1832], ["N", 0.6667, 0.8333, 0.1832], ["N", 0.5, 0.0, 0.1832], ["N", 0.6667, 0.3333, 0.1832], ["N", 0.8333, 0.6667, 0.1832], ["N", 0.8333, 0.1667, 0.1832], ["Ga", 0.0, 0.5, 0.2257], ["Ga", 0.1667, 0.8333, 0.2257], ["Ga", 0.0, 0.0, 0.2257], ["Ga", 0.1667, 0.3333, 0.2257], ["Ga", 0.3333, 0.6667, 0.2257], ["Ga", 0.3333, 0.1667, 0.2257], ["Ga", 0.5, 0.5, 0.2257], ["Ga", 0.6667, 0.8333, 0.2257], ["Ga", 0.5, 0.0, 0.2257], ["Ga", 0.6667, 0.3333, 0.2257], ["Ga", 0.8333, 0.6667, 0.2257], ["Ga", 0.8333, 0.1667, 0.2257], ["N", 0.1667, 0.6667, 0.2396], ["N", 0.3333, 1.0, 0.2396], ["N", 0.1667, 0.1667, 0.2396], ["N", 0.3333, 0.5, 0.2396], ["N", 0.5, 0.8333, 0.2396], ["N", 0.5, 0.3333, 0.2396], ["N", 0.6667, 0.6667, 0.2396], ["N", 0.8333, 1.0, 0.2396], ["N", 0.6667, 0.1667, 0.2396], ["N", 0.8333, 0.5, 0.2396], ["N", 0.0, 0.8333, 0.2396], ["N", 1.0, 0.3333, 0.2396], ["H", 0.3333, 1.0, 0.2618], ["H", 0.1667, 0.1667, 0.2618], ["H", 0.3333, 0.5, 0.2618], ["H", 0.5, 0.8333, 0.2618], ["H", 0.6667, 0.6667, 0.2618], ["H", 0.6667, 0.1667, 0.2618], ["H", 0.8333, 0.5, 0.2618], ["H", 0.0, 0.8333, 0.2618], ["H", 1.0, 0.3333, 0.2618], ["Al", 0.2096, 0.7234, 0.8349], ["Al", 0.1742, 0.5863, 0.7763], ["O", 0.6705, 0.5249, 0.6883], ["O", 0.3373, 0.1801, 0.6473], ["O", 0.6156, 0.9285, 0.913], ["N", 0.5177, 0.526, 0.8369], ["O", 0.7248, 0.1085, 0.8716], ["O", 0.6641, 0.8343, 0.8587], ["O", 0.864, 0.1602, 0.9615], ["O", 0.0342, 0.6181, 0.9139], ["Al", 0.8381, 0.2849, 0.8822], ["Al", 0.3485, 0.5219, 0.9412], ["O", 0.0492, 0.8564, 0.9111], ["Hf", 0.6846, 0.6621, 0.9326], ["O", 0.8023, 0.2706, 0.748], ["O", 0.3814, 0.743, 0.842], ["Hf", 0.4656, 0.1727, 0.9385], ["O", 0.4629, 0.0167, 0.9585], ["O", 0.8242, 0.327, 0.6909], ["O", 0.3267, 0.8092, 0.8973], ["O", 0.7113, 0.0064, 0.8131], ["Al", 0.109, 0.7621, 0.7225], ["O", 0.2803, 0.1611, 0.9168], ["N", 0.2504, 0.3099, 0.8627], ["O", 0.6176, 0.7518, 0.8006], ["O", 0.6506, 0.3097, 0.6516], ["O", 0.8848, 0.8755, 0.8092], ["Hf", 0.4465, 0.5553, 0.7936], ["O", 0.0844, 0.3926, 0.6962], ["O", 0.0223, 0.0021, 0.9597], ["N", 0.3072, 0.6508, 0.9559], ["Al", 0.8067, 0.9572, 0.7895], ["O", 0.9631, 0.4662, 0.6458], ["O", 0.1105, 0.576, 0.8116], ["O", 0.811, 0.843, 0.911], ["N", 0.6145, 0.0417, 0.7067], ["O", 0.7904, 0.5893, 0.9038], ["Al", 0.0338, 0.9734, 0.8338], ["O", 0.7707, 0.5522, 0.8303], ["N", 0.0046, 0.1229, 0.9079], ["Hf", 0.4297, 0.8378, 0.6881], ["Hf", 0.833, 0.5048, 0.6725], ["O", 0.1533, 0.8337, 0.9622], ["O", 0.3527, 0.3696, 0.698], ["O", 0.068, 0.4049, 0.7625], ["O", 0.1873, 0.0852, 0.6957], ["Hf", 0.3354, 0.1706, 0.8769], ["O", 0.8158, 0.6457, 0.6454], ["O", 0.9924, 0.3435, 0.8625], ["Al", 0.9939, 0.3239, 0.9462], ["O", 0.5685, 0.7841, 0.7123], ["O", 0.7154, 0.8286, 0.652], ["N", 0.4873, 0.5113, 0.6507], ["Al", 0.9785, 0.3285, 0.6642], ["N", 0.8455, 0.6689, 0.9582], ["Hf", 0.9073, 0.4735, 0.835], ["Hf", 0.2204, 0.7402, 0.933], ["O", 0.4835, 0.1255, 0.8929], ["Hf", 0.4944, 0.8697, 0.8056], ["Al", 0.9705, 0.7037, 0.8873], ["Al", 0.3031, 0.2779, 0.8267], ["O", 0.1448, 0.0146, 0.8654], ["O", 0.1606, 0.1703, 0.7462], ["Al", 0.8654, 0.9996, 0.664], ["O", 0.0547, 0.6702, 0.8565], ["O", 0.9822, 0.4659, 0.963], ["N", 0.1734, 0.3419, 0.9528], ["Al", 0.7696, 0.0129, 0.8488], ["Hf", 0.4865, 0.3359, 0.6737], ["N", 0.3695, 0.6763, 0.7747], ["Hf", 0.9818, 0.4385, 0.7256], ["Hf", 0.3774, 0.3021, 0.7387], ["O", 0.8804, 0.3255, 0.9181], ["O", 0.512, 0.2552, 0.7126], ["O", 0.7007, 0.8285, 0.9599], ["Hf", 0.7237, 0.7123, 0.8348], ["N", 0.6494, 0.3393, 0.954], ["N", 0.7318, 0.3412, 0.8617], ["Al", 0.179, 0.0273, 0.6616], ["Al", 0.6806, 0.151, 0.6721], ["O", 0.3204, 0.1846, 0.9647], ["N", 0.4491, 0.2375, 0.8342], ["Hf", 0.589, 0.1518, 0.7413], ["Al", 0.0567, 0.0201, 0.7211], ["Al", 0.6672, 0.6475, 0.6622], ["O", 0.1735, 0.8779, 0.6486], ["O", 0.8835, 0.9971, 0.7025], ["Al", 0.1573, 0.168, 0.9407], ["O", 0.7483, 0.946, 0.7554], ["N", 0.8364, 0.1487, 0.6525], ["Al", 0.129, 0.183, 0.7833], ["O", 0.911, 0.81, 0.8615], ["O", 0.2784, 0.862, 0.8086], ["Hf", 0.3773, 0.0751, 0.8036], ["O", 0.5248, 0.0025, 0.6531], ["O", 0.8473, 0.3391, 0.8043], ["N", 0.1846, 0.0913, 0.8085], ["O", 0.5079, 0.0105, 0.7733], ["Al", 0.7154, 0.9514, 0.7203], ["O", 0.9522, 0.0731, 0.8501], ["O", 0.2669, 0.3541, 0.796], ["O", 0.9792, 0.6027, 0.7019], ["Al", 0.4187, 0.4704, 0.8737], ["Al", 0.9848, 0.9528, 0.8908], ["Hf", 0.4838, 0.7822, 0.886], ["Al", 0.0059, 0.838, 0.9484], ["Al", 0.4429, 0.65, 0.7376], ["O", 0.3254, 0.6199, 0.7082], ["Al", 0.0638, 0.2325, 0.8725], ["O", 0.5099, 0.3826, 0.8844], ["O", 0.5073, 0.0349, 0.8319], ["O", 0.3506, 0.6827, 0.653], ["Hf", 0.2975, 0.4923, 0.6751], ["Hf", 0.7936, 0.9956, 0.9318], ["O", 0.5025, 0.5316, 0.9579], ["Al", 0.9089, 0.2725, 0.7791], ["O", 0.0978, 0.6338, 0.7478], ["O", 0.0329, 0.86, 0.7308], ["N", 0.4401, 0.5924, 0.9036], ["O", 0.2794, 0.8444, 0.7066], ["Al", 0.5901, 0.1511, 0.861], ["O", 0.4421, 0.1989, 0.766], ["O", 0.0168, 0.0151, 0.647], ["N", 0.4696, 0.5041, 0.7521], ["Al", 0.6078, 0.4085, 0.8502], ["O", 0.9546, 0.143, 0.7862], ["O", 0.1443, 0.36, 0.6466], ["Hf", 0.8402, 0.485, 0.936]]}, "structure_after_r2scan": {"lattice_angstrom": [[9.567, 5.524, 0.0], [-9.567, 5.524, 0.0], [0.0, 0.0, 46.028]], "sites_fractional": [["Ga", 0.999, 0.4977, 0.6073], ["Ga", 0.1681, 0.8372, 0.611], ["Ga", 0.0029, 0.9999, 0.6071], ["Ga", 0.1637, 0.3339, 0.6078], ["Ga", 0.3352, 0.6695, 0.6123], ["Ga", 0.3374, 0.1686, 0.6074], ["Ga", 0.4945, 0.5007, 0.61], ["Ga", 0.6706, 0.8318, 0.6105], ["Ga", 0.501, 0.999, 0.6129], ["Ga", 0.6652, 0.3298, 0.6097], ["Ga", 0.8346, 0.6663, 0.6061], ["Ga", 0.8324, 0.1628, 0.6109], ["N", 0.1684, 0.6689, 0.5972], ["N", 0.3388, 0.0009, 0.5958], ["N", 0.1693, 0.1692, 0.5949], ["N", 0.3304, 0.5028, 0.5955], ["N", 0.5035, 0.8338, 0.5977], ["N", 0.5031, 0.3372, 0.5956], ["N", 0.6647, 0.6659, 0.5952], ["N", 0.8333, 0.998, 0.5957], ["N", 0.6663, 0.1641, 0.5967], ["N", 0.8305, 0.4961, 0.5947], ["N", 0.0013, 0.833, 0.5945], ["N", 0.9952, 0.3287, 0.5945], ["Ga", 0.1679, 0.6678, 0.5539], ["Ga", 0.3347, 0.9997, 0.5535], ["Ga", 0.1673, 0.1675, 0.5526], ["Ga", 0.3332, 0.5011, 0.5533], ["Ga", 0.5004, 0.8336, 0.5543], ["Ga", 0.5011, 0.3346, 0.5531], ["Ga", 0.6657, 0.6668, 0.553], ["Ga", 0.8327, 0.9998, 0.5532], ["Ga", 0.6663, 0.1658, 0.5539], ["Ga", 0.8324, 0.4987, 0.5526], ["Ga", 0.001, 0.8334, 0.5525], ["Ga", 0.9988, 0.332, 0.5527], ["N", 0.0, 0.5, 0.5392], ["N", 0.1667, 0.8333, 0.5392], ["N", 0.0, 0.0, 0.5392], ["N", 0.1667, 0.3333, 0.5392], ["N", 0.3333, 0.6667, 0.5392], ["N", 0.3333, 0.1667, 0.5392], ["N", 0.5, 0.5, 0.5392], ["N", 0.6667, 0.8333, 0.5392], ["N", 0.5, 0.0, 0.5392], ["N", 0.6667, 0.3333, 0.5392], ["N", 0.8333, 0.6667, 0.5392], ["N", 0.8333, 0.1667, 0.5392], ["Ga", 0.0, 0.5, 0.4967], ["Ga", 0.1667, 0.8333, 0.4967], ["Ga", 0.0, 0.0, 0.4967], ["Ga", 0.1667, 0.3333, 0.4967], ["Ga", 0.3333, 0.6667, 0.4967], ["Ga", 0.3333, 0.1667, 0.4967], ["Ga", 0.5, 0.5, 0.4967], ["Ga", 0.6667, 0.8333, 0.4967], ["Ga", 0.5, 0.0, 0.4967], ["Ga", 0.6667, 0.3333, 0.4967], ["Ga", 0.8333, 0.6667, 0.4967], ["Ga", 0.8333, 0.1667, 0.4967], ["N", 0.1667, 0.6667, 0.4828], ["N", 0.3333, 1.0, 0.4828], ["N", 0.1667, 0.1667, 0.4828], ["N", 0.3333, 0.5, 0.4828], ["N", 0.5, 0.8333, 0.4828], ["N", 0.5, 0.3333, 0.4828], ["N", 0.6667, 0.6667, 0.4828], ["N", 0.8333, 1.0, 0.4828], ["N", 0.6667, 0.1667, 0.4828], ["N", 0.8333, 0.5, 0.4828], ["N", 0.0, 0.8333, 0.4828], ["N", 1.0, 0.3333, 0.4828], ["Ga", 0.1667, 0.6667, 0.4403], ["Ga", 0.3333, 1.0, 0.4403], ["Ga", 0.1667, 0.1667, 0.4403], ["Ga", 0.3333, 0.5, 0.4403], ["Ga", 0.5, 0.8333, 0.4403], ["Ga", 0.5, 0.3333, 0.4403], ["Ga", 0.6667, 0.6667, 0.4403], ["Ga", 0.8333, 1.0, 0.4403], ["Ga", 0.6667, 0.1667, 0.4403], ["Ga", 0.8333, 0.5, 0.4403], ["Ga", 0.0, 0.8333, 0.4403], ["Ga", 1.0, 0.3333, 0.4403], ["N", 0.0, 0.5, 0.4264], ["N", 0.1667, 0.8333, 0.4264], ["N", 0.0, 0.0, 0.4264], ["N", 0.1667, 0.3333, 0.4264], ["N", 0.3333, 0.6667, 0.4264], ["N", 0.3333, 0.1667, 0.4264], ["N", 0.5, 0.5, 0.4264], ["N", 0.6667, 0.8333, 0.4264], ["N", 0.5, 0.0, 0.4264], ["N", 0.6667, 0.3333, 0.4264], ["N", 0.8333, 0.6667, 0.4264], ["N", 0.8333, 0.1667, 0.4264], ["Ga", 0.0, 0.5, 0.3839], ["Ga", 0.1667, 0.8333, 0.3839], ["Ga", 0.0, 0.0, 0.3839], ["Ga", 0.1667, 0.3333, 0.3839], ["Ga", 0.3333, 0.6667, 0.3839], ["Ga", 0.3333, 0.1667, 0.3839], ["Ga", 0.5, 0.5, 0.3839], ["Ga", 0.6667, 0.8333, 0.3839], ["Ga", 0.5, 0.0, 0.3839], ["Ga", 0.6667, 0.3333, 0.3839], ["Ga", 0.8333, 0.6667, 0.3839], ["Ga", 0.8333, 0.1667, 0.3839], ["N", 0.1667, 0.6667, 0.37], ["N", 0.3333, 1.0, 0.37], ["N", 0.1667, 0.1667, 0.37], ["N", 0.3333, 0.5, 0.37], ["N", 0.5, 0.8333, 0.37], ["N", 0.5, 0.3333, 0.37], ["N", 0.6667, 0.6667, 0.37], ["N", 0.8333, 1.0, 0.37], ["N", 0.6667, 0.1667, 0.37], ["N", 0.8333, 0.5, 0.37], ["N", 0.0, 0.8333, 0.37], ["N", 1.0, 0.3333, 0.37], ["H", 0.3333, 1.0, 0.3478], ["H", 0.1667, 0.1667, 0.3478], ["H", 0.3333, 0.5, 0.3478], ["H", 0.5, 0.8333, 0.3478], ["H", 0.6667, 0.6667, 0.3478], ["H", 0.6667, 0.1667, 0.3478], ["H", 0.8333, 0.5, 0.3478], ["H", 0.0, 0.8333, 0.3478], ["H", 1.0, 0.3333, 0.3478], ["Ga", 0.9994, 0.4981, 0.0028], ["Ga", 0.168, 0.8348, 0.0029], ["Ga", 0.0021, 0.0026, 0.0015], ["Ga", 0.1717, 0.337, 0.9974], ["Ga", 0.3302, 0.666, 0.9967], ["Ga", 0.332, 0.1684, 0.0035], ["Ga", 0.5009, 0.5014, 0.9991], ["Ga", 0.6678, 0.8306, 0.9999], ["Ga", 0.4962, 0.0016, 0.9979], ["Ga", 0.6643, 0.334, 0.9964], ["Ga", 0.8328, 0.6642, 0.0], ["Ga", 0.8345, 0.1653, 0.0017], ["N", 0.167, 0.6666, 0.0144], ["N", 0.3337, 0.0008, 0.0153], ["N", 0.1642, 0.1704, 0.0147], ["N", 0.3346, 0.502, 0.0129], ["N", 0.4999, 0.8345, 0.0116], ["N", 0.503, 0.3374, 0.014], ["N", 0.6668, 0.6652, 0.0141], ["N", 0.8329, 0.9975, 0.0144], ["N", 0.6662, 0.1672, 0.0123], ["N", 0.8304, 0.497, 0.014], ["N", 0.9989, 0.8338, 0.0145], ["N", 0.0037, 0.3318, 0.0144], ["Ga", 0.1676, 0.6665, 0.0566], ["Ga", 0.3341, 0.0001, 0.057], ["Ga", 0.166, 0.168, 0.0567], ["Ga", 0.3333, 0.5001, 0.0554], ["Ga", 0.4995, 0.8335, 0.055], ["Ga", 0.5019, 0.3353, 0.0561], ["Ga", 0.6664, 0.6661, 0.0562], ["Ga", 0.833, 0.9993, 0.0566], ["Ga", 0.6659, 0.1672, 0.0554], ["Ga", 0.8318, 0.499, 0.0562], ["Ga", 0.9993, 0.8331, 0.0567], ["Ga", 0.0015, 0.3329, 0.0565], ["N", 0.0, 0.5, 0.0703], ["N", 0.1667, 0.8333, 0.0703], ["N", 0.0, 0.0, 0.0703], ["N", 0.1667, 0.3333, 0.0703], ["N", 0.3333, 0.6667, 0.0703], ["N", 0.3333, 0.1667, 0.0703], ["N", 0.5, 0.5, 0.0703], ["N", 0.6667, 0.8333, 0.0703], ["N", 0.5, 0.0, 0.0703], ["N", 0.6667, 0.3333, 0.0703], ["N", 0.8333, 0.6667, 0.0703], ["N", 0.8333, 0.1667, 0.0703], ["Ga", 0.0, 0.5, 0.1129], ["Ga", 0.1667, 0.8333, 0.1129], ["Ga", 0.0, 0.0, 0.1129], ["Ga", 0.1667, 0.3333, 0.1129], ["Ga", 0.3333, 0.6667, 0.1129], ["Ga", 0.3333, 0.1667, 0.1129], ["Ga", 0.5, 0.5, 0.1129], ["Ga", 0.6667, 0.8333, 0.1129], ["Ga", 0.5, 0.0, 0.1129], ["Ga", 0.6667, 0.3333, 0.1129], ["Ga", 0.8333, 0.6667, 0.1129], ["Ga", 0.8333, 0.1667, 0.1129], ["N", 0.1667, 0.6667, 0.1268], ["N", 0.3333, 1.0, 0.1268], ["N", 0.1667, 0.1667, 0.1268], ["N", 0.3333, 0.5, 0.1268], ["N", 0.5, 0.8333, 0.1268], ["N", 0.5, 0.3333, 0.1268], ["N", 0.6667, 0.6667, 0.1268], ["N", 0.8333, 1.0, 0.1268], ["N", 0.6667, 0.1667, 0.1268], ["N", 0.8333, 0.5, 0.1268], ["N", 0.0, 0.8333, 0.1268], ["N", 1.0, 0.3333, 0.1268], ["Ga", 0.1667, 0.6667, 0.1693], ["Ga", 0.3333, 1.0, 0.1693], ["Ga", 0.1667, 0.1667, 0.1693], ["Ga", 0.3333, 0.5, 0.1693], ["Ga", 0.5, 0.8333, 0.1693], ["Ga", 0.5, 0.3333, 0.1693], ["Ga", 0.6667, 0.6667, 0.1693], ["Ga", 0.8333, 1.0, 0.1693], ["Ga", 0.6667, 0.1667, 0.1693], ["Ga", 0.8333, 0.5, 0.1693], ["Ga", 0.0, 0.8333, 0.1693], ["Ga", 1.0, 0.3333, 0.1693], ["N", 0.0, 0.5, 0.1832], ["N", 0.1667, 0.8333, 0.1832], ["N", 0.0, 0.0, 0.1832], ["N", 0.1667, 0.3333, 0.1832], ["N", 0.3333, 0.6667, 0.1832], ["N", 0.3333, 0.1667, 0.1832], ["N", 0.5, 0.5, 0.1832], ["N", 0.6667, 0.8333, 0.1832], ["N", 0.5, 0.0, 0.1832], ["N", 0.6667, 0.3333, 0.1832], ["N", 0.8333, 0.6667, 0.1832], ["N", 0.8333, 0.1667, 0.1832], ["Ga", 0.0, 0.5, 0.2257], ["Ga", 0.1667, 0.8333, 0.2257], ["Ga", 0.0, 0.0, 0.2257], ["Ga", 0.1667, 0.3333, 0.2257], ["Ga", 0.3333, 0.6667, 0.2257], ["Ga", 0.3333, 0.1667, 0.2257], ["Ga", 0.5, 0.5, 0.2257], ["Ga", 0.6667, 0.8333, 0.2257], ["Ga", 0.5, 0.0, 0.2257], ["Ga", 0.6667, 0.3333, 0.2257], ["Ga", 0.8333, 0.6667, 0.2257], ["Ga", 0.8333, 0.1667, 0.2257], ["N", 0.1667, 0.6667, 0.2396], ["N", 0.3333, 1.0, 0.2396], ["N", 0.1667, 0.1667, 0.2396], ["N", 0.3333, 0.5, 0.2396], ["N", 0.5, 0.8333, 0.2396], ["N", 0.5, 0.3333, 0.2396], ["N", 0.6667, 0.6667, 0.2396], ["N", 0.8333, 1.0, 0.2396], ["N", 0.6667, 0.1667, 0.2396], ["N", 0.8333, 0.5, 0.2396], ["N", 0.0, 0.8333, 0.2396], ["N", 1.0, 0.3333, 0.2396], ["H", 0.3333, 1.0, 0.2618], ["H", 0.1667, 0.1667, 0.2618], ["H", 0.3333, 0.5, 0.2618], ["H", 0.5, 0.8333, 0.2618], ["H", 0.6667, 0.6667, 0.2618], ["H", 0.6667, 0.1667, 0.2618], ["H", 0.8333, 0.5, 0.2618], ["H", 0.0, 0.8333, 0.2618], ["H", 1.0, 0.3333, 0.2618], ["Al", 0.2117, 0.7187, 0.8351], ["Al", 0.1751, 0.5828, 0.7764], ["O", 0.67, 0.5243, 0.689], ["O", 0.3356, 0.1789, 0.6477], ["O", 0.6145, 0.9182, 0.9138], ["N", 0.5216, 0.5245, 0.8369], ["O", 0.7255, 0.1022, 0.8724], ["O", 0.6673, 0.8281, 0.8591], ["O", 0.8659, 0.158, 0.9619], ["O", 0.0371, 0.6169, 0.9147], ["Al", 0.8396, 0.2792, 0.8823], ["Al", 0.3496, 0.522, 0.941], ["O", 0.0531, 0.8552, 0.9111], ["Hf", 0.6884, 0.6629, 0.9327], ["O", 0.8001, 0.2687, 0.7486], ["O", 0.3845, 0.7392, 0.8416], ["Hf", 0.4675, 0.1733, 0.9383], ["O", 0.4638, 0.0179, 0.9589], ["O", 0.8222, 0.3255, 0.6915], ["O", 0.3287, 0.8058, 0.8965], ["O", 0.7127, 0.0016, 0.814], ["Al", 0.1069, 0.759, 0.7234], ["O", 0.2849, 0.1668, 0.9165], ["N", 0.2532, 0.3061, 0.8624], ["O", 0.6231, 0.75, 0.8002], ["O", 0.6492, 0.3079, 0.652], ["O", 0.8881, 0.8737, 0.8093], ["Hf", 0.4499, 0.5539, 0.7937], ["O", 0.0836, 0.3928, 0.6968], ["O", 0.0248, 0.0007, 0.96], ["N", 0.308, 0.6512, 0.956], ["Al", 0.8054, 0.9516, 0.7899], ["O", 0.9632, 0.4659, 0.6465], ["O", 0.1137, 0.5714, 0.812], ["O", 0.8179, 0.8434, 0.9116], ["N", 0.6129, 0.0395, 0.7071], ["O", 0.7932, 0.589, 0.904], ["Al", 0.0373, 0.9705, 0.8337], ["O", 0.7739, 0.5473, 0.8308], ["N", 0.009, 0.1218, 0.9083], ["Hf", 0.4278, 0.8358, 0.6886], ["Hf", 0.8318, 0.5029, 0.6733], ["O", 0.1542, 0.8312, 0.9624], ["O", 0.3506, 0.3672, 0.6984], ["O", 0.0664, 0.4014, 0.7626], ["O", 0.1859, 0.0806, 0.6962], ["Hf", 0.338, 0.1682, 0.8768], ["O", 0.8149, 0.6438, 0.6458], ["O", 0.9946, 0.3398, 0.8629], ["Al", 0.9946, 0.3226, 0.9463], ["O", 0.5679, 0.7833, 0.7129], ["O", 0.7159, 0.8277, 0.6524], ["N", 0.4875, 0.5103, 0.6511], ["Al", 0.9783, 0.3282, 0.6649], ["N", 0.8471, 0.6667, 0.9585], ["Hf", 0.9099, 0.4684, 0.8353], ["Hf", 0.2247, 0.743, 0.9326], ["O", 0.4857, 0.1228, 0.8932], ["Hf", 0.4972, 0.8674, 0.8056], ["Al", 0.9739, 0.7011, 0.8873], ["Al", 0.3072, 0.2746, 0.8263], ["O", 0.1472, 0.0116, 0.8657], ["O", 0.1593, 0.1667, 0.7464], ["Al", 0.8649, 0.9986, 0.6645], ["O", 0.0579, 0.6648, 0.8571], ["O", 0.9775, 0.4608, 0.9635], ["N", 0.1741, 0.3413, 0.9533], ["Al", 0.7715, 0.0071, 0.8496], ["Hf", 0.4847, 0.3343, 0.6743], ["N", 0.371, 0.6739, 0.7749], ["Hf", 0.9793, 0.4365, 0.7264], ["Hf", 0.3772, 0.3006, 0.7392], ["O", 0.8807, 0.3216, 0.9182], ["O", 0.5121, 0.2555, 0.713], ["O", 0.707, 0.8297, 0.9604], ["Hf", 0.7286, 0.7091, 0.8345], ["N", 0.6496, 0.3388, 0.9546], ["N", 0.7342, 0.3375, 0.8626], ["Al", 0.178, 0.026, 0.6618], ["Al", 0.6785, 0.1487, 0.6724], ["O", 0.3214, 0.1809, 0.9648], ["N", 0.4523, 0.2338, 0.8344], ["Hf", 0.5873, 0.1504, 0.7417], ["Al", 0.0563, 0.0173, 0.7216], ["Al", 0.6672, 0.6461, 0.6627], ["O", 0.1732, 0.877, 0.6489], ["O", 0.8828, 0.995, 0.703], ["Al", 0.1579, 0.1675, 0.9402], ["O", 0.7458, 0.9506, 0.7561], ["N", 0.8358, 0.148, 0.6532], ["Al", 0.13, 0.1787, 0.7836], ["O", 0.9133, 0.8047, 0.8618], ["O", 0.2785, 0.8585, 0.8094], ["Hf", 0.3789, 0.071, 0.8038], ["O", 0.5238, 0.0009, 0.6533], ["O", 0.8484, 0.332, 0.8051], ["N", 0.1871, 0.0885, 0.8088], ["O", 0.5092, 0.01, 0.7736], ["Al", 0.7142, 0.9502, 0.7207], ["O", 0.9537, 0.0666, 0.8512], ["O", 0.2718, 0.3506, 0.7955], ["O", 0.9769, 0.6017, 0.7028], ["Al", 0.4211, 0.4675, 0.8733], ["Al", 0.988, 0.9514, 0.8905], ["Hf", 0.4849, 0.7776, 0.8855], ["Al", 0.0074, 0.8363, 0.9482], ["Al", 0.4442, 0.6475, 0.7378], ["O", 0.3249, 0.6172, 0.7088], ["Al", 0.0672, 0.2296, 0.8724], ["O", 0.5126, 0.3807, 0.8843], ["O", 0.5079, 0.0294, 0.8325], ["O", 0.3493, 0.6806, 0.6533], ["Hf", 0.2956, 0.4904, 0.6758], ["Hf", 0.796, 0.9948, 0.9316], ["O", 0.5048, 0.5345, 0.9583], ["Al", 0.9079, 0.2669, 0.7792], ["O", 0.0967, 0.631, 0.7486], ["O", 0.0325, 0.8581, 0.7324], ["N", 0.4387, 0.5887, 0.9034], ["O", 0.2787, 0.842, 0.7079], ["Al", 0.5918, 0.1472, 0.8613], ["O", 0.4429, 0.198, 0.7662], ["O", 0.016, 0.0142, 0.6475], ["N", 0.4721, 0.5031, 0.7521], ["Al", 0.6106, 0.4051, 0.8502], ["O", 0.9559, 0.1394, 0.787], ["O", 0.1428, 0.3576, 0.6471], ["Hf", 0.8389, 0.4805, 0.9355]]}, "definitions": "The barrier for holes is the channel's valence edge less the insulator's, and that for electrons is the insulator's conduction edge less the channel's. By our own rule, the glass's valence edge passes over one filled level for every 20 anions, which in oxides usually puts it 0.2 to 0.7 eV under the highest, and with nitrogen can put it further. Its conduction edge passes over up to as many empty levels that are spread over fewer than ten atoms.", "run_times": ["r²SCAN and HSE06 on the channel's crystal (4 atoms): 11 s on 16 vCPUs (Intel Xeon).", "melt, quench and vibrations of the glass with PET-MAD, 6 runs (115 atoms): 997 to 3,422 s each on 4 vCPUs (AMD EPYC, Intel Xeon).", "r²SCAN relaxation of the glass in the DFT code, 6 runs (115 atoms): 173 to 514 s each on 16 vCPUs (AMD EPYC, Intel Xeon).", "levels of the glass in the DFT code, once with HSE06 and twice with dielectric-dependent PBE0, 6 runs (115 atoms): 279 to 672 s each on 16 vCPUs (AMD EPYC, Intel Xeon).", "melt and quench of the insulator on the channel with PET-MAD, 10 runs (296 atoms): 812 to 3,243 s each on 16 vCPUs (AMD EPYC, Intel Xeon).", "r²SCAN relaxation of the stack in the DFT code, 10 runs (386 atoms): 370 to 688 s each on 16 vCPUs (AMD EPYC, Intel Xeon)."]}